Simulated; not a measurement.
{"formula": "V2O5", "space_group": "C2/m", "property": "orbital make-up of the electronic states", "method": {"name": "r²SCAN, with Löwdin's projections of the states", "program": "our DFT code", "known_error": "In our tests on 61 crystals, our DFT code and VASP agreed within 0.05 eV on a centre and 1 point on a share nine times in ten, but another choice of orbitals often changes a share by 10 to 60% of itself, and typically moves a centre by 0.1 eV, or by 0.3 for an early metal's d and 0.7 for a metal's p."}, "notes": ["Our DFT code projects the states on free atoms' orbitals, made orthogonal by Löwdin's method, and our own script averages over energy, so counts and shares are approximate.", "A shell's centre is the mean energy of the middle 80% of its filled states, over all its element's atoms, and its marks are the means around their 10% and 90% points. Its count includes its share of the bonds, so a formally empty shell has one too.", "What a shell has below the lowest energy that is counted, as in the 2s bands of N, O and F, is left out, so its count can be short.", "Energies are from the valence-band top, and states are counted down to −12 eV. A shell may have gaps between its marks, so its centre is a mean and needn't be a level. Weight in a distant band can pull a mark far out, and the centre too.", "The shares of the highest filled and the lowest empty state are means over any states that are degenerate with them. Those within 0.3 eV can differ, since a flatter band nearby can outweigh that state.", "The rest of the states lies in shells that aren't named, such as most elements' outer s, or in no orbital, as between the atoms. Most metals' empty p shells aren't projected on, so their neighbours' counts and shares take in part of that weight.", "The remaining notes are on the crystal's structure and ground state.", "The gap in r²SCAN is typically 20 to 30% too narrow, by our tests."], "caution": "The crystal's structure or ground state is in some doubt; see the notes after the results.", "structure": {"cell": {"a": 15.451, "b": 3.565, "c": 10.154, "beta": 110.54}, "sites": [["V", "4i", 0.1171, 0, 0.1145], ["V", "4i", 0.2907, 0, 0.414], ["V", "4i", 0.3398, 0, 0.1114], ["O", "2a", 0, 0, 0], ["O", "4i", 0.1123, 0, 0.2672], ["O", "4i", 0.1825, 0, 0.9438], ["O", "4i", 0.2439, 0, 0.5744], ["O", "4i", 0.2672, 0, 0.2235], ["O", "4i", 0.3637, 0, 0.9258], ["O", "4i", 0.3978, 0, 0.4792], ["O", "4i", 0.4404, 0, 0.2202]], "relaxed_in": "r²SCAN", "starting_structure": "a calculated one from the Materials Project"}, "values": {"filled_shells": {"V 3d": {"electrons_per_atom": 2.9, "centre_eV": -3.21, "lower_mark_eV": -4.8, "upper_mark_eV": -1.5}, "O 2p": {"electrons_per_atom": 4.7, "centre_eV": -2.39, "lower_mark_eV": -4.6, "upper_mark_eV": -0.6}}, "shares_within_0.3_eV_of_the_valence_band_top_percent": {"O 2p": 97, "V 3d": 2, "the rest": 1}, "shares_within_0.3_eV_of_the_conduction_band_bottom_percent": {"V 3d": 91, "O 2p": 8, "the rest": 1}, "shares_of_the_highest_filled_state_percent": {"O 2p": 98, "V 3d": 2, "the rest": 1}, "shares_of_the_lowest_empty_state_percent": {"V 3d": 94, "O 2p": 6}}, "ground_state": {"method": "r²SCAN", "program": "our DFT code", "energy_above_hull_meV_per_atom": 35, "magnetic_order": "none"}, "notes_on_the_results": {"notes": ["The remaining notes are on the crystal's structure and ground state.", "The crystal lies 35 meV per atom above another structure of this formula, one from our own calculations in space group P4/n.", "Another structure of this formula, a measured one (COD 2020756) in space group Pmmn, lies 23 meV per atom below the crystal."]}, "run_times": {"this_property": ["Our DFT code, r²SCAN single point with density of states (21 atoms, 147 k-points, 1,536-point k-mesh for the density of states): 69 s on 16 vCPUs (AMD EPYC)."]}}